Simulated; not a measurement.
{"material": "amorphous Si₀.₆Al₀.₄N₁.₂ on Ga₂AsSb", "family": "amorphous insulators on silicon, germanium and other cubic channels", "design": {"channel": "Ga2AsSb", "host": "Si", "guest": "Al", "share": 0.4, "nitrogen": 1}, "what": "one periodic stack of amorphous Si₀.₆Al₀.₄N₁.₂ and Ga₂AsSb(001), with two interfaces", "formula": "Al36Ga48As20N116Sb20Si54", "method": "A stack is periodic, with two abrupt interfaces on Ga₂AsSb(001), and has no native oxide, interlayer, hydrogen or fixed charge. Both of the channel's faces end in Ga. The insulator has just enough extra anions to take the electrons of the faces' cut bonds. The channel is an unstrained, ordered cell of eight atoms, and not a random alloy. The insulator was melted and quenched between the faces by the learned potential PET-MAD, with every mass set to 25 u, under restraints that keep the channel whole, its back bonds free of anions, the anions apart and the film unpolarised. Then r²SCAN relaxed it for up to about eight steps at one k-point, with the channel's inner planes held, and lined up the two sides by the potentials at their atoms. The insulator's edges are medians over 6 cells of the glass alone, which PET-MAD quenched and r²SCAN relaxed. They are from PBE0 with 1/ε∞ of exact exchange, in one snapshot of PET-MAD's zero-point and 300 K vibrations. The channel's edges are HSE06's at r²SCAN's lattice, with the valence edge raised as spin–orbit coupling raises r²SCAN's. The code is our DFT code, but for the channel's lattice and spin–orbit shift and the glass's ε∞, which are VASP's.", "check_against_measurements": {"summary": "This method failed its check, against internal photoemission from one group on 12 channels and photoemission from seven groups on silicon. Between channels, a change in the insulator's conduction edge over the channel's valence edge was 0.68 eV off (root mean square), where 0.5 was allowed and predicting no change gives 0.70. A change of insulator was 0.69 eV off for electrons, against 0.64, and 0.87 for holes, against 0.92. Without silica, both were about twice as far off as predicting no change. Against internal photoemission, the conduction edges of insulators other than silica lay 0.5 eV too low on silicon, on average, and 0.5 eV too high on germanium. Barriers for holes were 0.7 eV too high on average, and Al₂O₃'s and HfO₂'s on silicon 0.9 to 2.3 eV too high. Nine of the alloy channels weren't compared, SiGe among them. The channel's gap, which the barrier for electrons subtracts, is unchecked, as are the density, the permittivity and the bonds.", "properties": {}}, "caveats": ["The potential feels no long-range field, and it sets where the ions near the interface end up, and so the interface's dipole. Melting eight pairs again in r²SCAN moved their mean barriers by up to 0.7 eV, and the standard errors leave that out.", "A stack has a gap if r²SCAN gives it over 0.3 eV at its one k-point. The others are averaged in, and the mean is unsound if they are the majority.", "By our own rule, a cell is partly crystallised if its cations' strongest Bragg peak is over half a perfect crystal's. Glassy ones have 0.15 to 0.4 of it, and some lie between.", "The hybrid's gaps of these glasses can miss those of real films by about 2 eV either way. Silica's is 9.9 eV against a measured 8.9 (Afanas'ev and Stesmans, 2000)."], "this_stack": {"electron_barrier_ev": 2.686, "hole_barrier_ev": 1.237, "r2scan_gap_at_one_k_point_ev": 0.011}, "mean_of_all_stacks": {"electron_barrier_ev": 2.107, "hole_barrier_ev": 1.814, "percent_with_a_gap": 70.0}, "partly_crystallised": false, "strongest_bragg_peak_of_the_cations": 0.157, "mean_atom_of_the_channel_faces": {"bonds_to_insulator_anions": 1.75, "bonds_to_insulator_cations": 0.5, "bonds_along_the_face": 0.0, "share_with_under_four_bonds": 0.25}, "largest_force_left_ev_angstrom": 0.126, "quench_ps": 13.8, "structure_from_learned_potential": {"lattice_angstrom": [[11.814, 0.0, 0.0], [0.0, 11.814, 0.0], [0.0, 0.0, 34.986]], "sites_fractional": [["Ga", 0.9545, 0.0179, 0.4293], ["Ga", 0.2625, 0.2895, 0.411], ["Ga", 0.9623, 0.4672, 0.4166], ["Ga", 0.2326, 0.7751, 0.4294], ["Ga", 0.5017, 0.9609, 0.4168], ["Ga", 0.7543, 0.2736, 0.4195], ["Ga", 0.4929, 0.4659, 0.4171], ["Ga", 0.7652, 0.8021, 0.4375], ["As", 0.1173, 0.3868, 0.3756], ["Sb", 0.3754, 0.1151, 0.3804], ["As", 0.1145, 0.8906, 0.3857], ["Sb", 0.3668, 0.6325, 0.3863], ["As", 0.6241, 0.3721, 0.3733], ["Sb", 0.8675, 0.1343, 0.3762], ["As", 0.6387, 0.8658, 0.3783], ["Sb", 0.8652, 0.6441, 0.3873], ["Ga", 0.0107, 0.2506, 0.3357], ["Ga", 0.2369, 0.9955, 0.3389], ["Ga", 0.0094, 0.7515, 0.3417], ["Ga", 0.2445, 0.5128, 0.3375], ["Ga", 0.5079, 0.2419, 0.3369], ["Ga", 0.7375, 0.0002, 0.3363], ["Ga", 0.5065, 0.7458, 0.3393], ["Ga", 0.7445, 0.5078, 0.3389], ["As", 0.125, 0.125, 0.2955], ["Sb", 0.375, 0.375, 0.2955], ["As", 0.125, 0.625, 0.2955], ["Sb", 0.375, 0.875, 0.2955], ["As", 0.625, 0.125, 0.2955], ["Sb", 0.875, 0.375, 0.2955], ["As", 0.625, 0.625, 0.2955], ["Sb", 0.875, 0.875, 0.2955], ["Ga", 0.0087, 0.0, 0.2533], ["Ga", 0.2413, 0.25, 0.2533], ["Ga", 0.0087, 0.5, 0.2533], ["Ga", 0.2413, 0.75, 0.2533], ["Ga", 0.5087, 0.0, 0.2533], ["Ga", 0.7413, 0.25, 0.2533], ["Ga", 0.5087, 0.5, 0.2533], ["Ga", 0.7413, 0.75, 0.2533], ["As", 0.125, 0.375, 0.211], ["Sb", 0.375, 0.125, 0.211], ["As", 0.125, 0.875, 0.211], ["Sb", 0.375, 0.625, 0.211], ["As", 0.625, 0.375, 0.211], ["Sb", 0.875, 0.125, 0.211], ["As", 0.625, 0.875, 0.211], ["Sb", 0.875, 0.625, 0.211], ["Ga", 0.0087, 0.25, 0.1688], ["Ga", 0.2413, 0.0, 0.1688], ["Ga", 0.0087, 0.75, 0.1688], ["Ga", 0.2413, 0.5, 0.1688], ["Ga", 0.5087, 0.25, 0.1688], ["Ga", 0.7413, 0.0, 0.1688], ["Ga", 0.5087, 0.75, 0.1688], ["Ga", 0.7413, 0.5, 0.1688], ["As", 0.125, 0.125, 0.1266], ["Sb", 0.375, 0.375, 0.1266], ["As", 0.125, 0.625, 0.1266], ["Sb", 0.375, 0.875, 0.1266], ["As", 0.625, 0.125, 0.1266], ["Sb", 0.875, 0.375, 0.1266], ["As", 0.625, 0.625, 0.1266], ["Sb", 0.875, 0.875, 0.1266], ["Ga", 0.0193, 0.9943, 0.0842], ["Ga", 0.2479, 0.2422, 0.0849], ["Ga", 0.0108, 0.5052, 0.0801], ["Ga", 0.2394, 0.7515, 0.0813], ["Ga", 0.5105, 0.0008, 0.0843], ["Ga", 0.731, 0.2586, 0.0873], ["Ga", 0.5064, 0.5085, 0.0845], ["Ga", 0.7599, 0.7356, 0.0803], ["As", 0.1421, 0.368, 0.0411], ["Sb", 0.3849, 0.1304, 0.0392], ["As", 0.1429, 0.8914, 0.0375], ["Sb", 0.3736, 0.6229, 0.0387], ["As", 0.635, 0.3893, 0.0449], ["Sb", 0.8857, 0.1459, 0.0507], ["As", 0.6379, 0.8859, 0.0425], ["Sb", 0.9, 0.6284, 0.0279], ["Ga", 0.0462, 0.2157, 0.0073], ["Ga", 0.2446, 0.0488, 0.9873], ["Ga", 0.014, 0.8159, 0.9864], ["Ga", 0.2757, 0.4575, 0.9944], ["Ga", 0.4989, 0.2945, 0.0045], ["Ga", 0.7962, 0.9965, 0.01], ["Ga", 0.5467, 0.7223, 0.0058], ["Ga", 0.7421, 0.4912, 0.9928], ["Si", 0.2158, 0.8745, 0.8181], ["Al", 0.4277, 0.289, 0.8497], ["Si", 0.219, 0.7214, 0.6671], ["Si", 0.5957, 0.4339, 0.5525], ["Si", 0.082, 0.5586, 0.9335], ["N", 0.1852, 0.8606, 0.8665], ["Si", 0.7352, 0.3844, 0.6266], ["N", 0.512, 0.423, 0.7717], ["N", 0.8563, 0.9029, 0.5411], ["N", 0.1165, 0.2562, 0.528], ["Si", 0.0733, 0.8014, 0.8901], ["N", 0.5198, 0.8455, 0.8781], ["Si", 0.5406, 0.0056, 0.6126], ["N", 0.2855, 0.2345, 0.8279], ["N", 0.518, 0.2178, 0.7046], ["Al", 0.1682, 0.1388, 0.5615], ["N", 0.5462, 0.2989, 0.5444], ["Al", 0.3744, 0.0202, 0.4938], ["N", 0.1074, 0.2268, 0.6048], ["N", 0.1292, 0.7913, 0.7903], ["Si", 0.6617, 0.6714, 0.9426], ["Al", 0.0234, 0.6251, 0.6105], ["Si", 0.6218, 0.6555, 0.8194], ["N", 0.5887, 0.8883, 0.5377], ["Al", 0.4574, 0.9352, 0.8405], ["N", 0.3562, 0.0306, 0.8657], ["Al", 0.4038, 0.1372, 0.6767], ["N", 0.0514, 0.0287, 0.5785], ["Si", 0.8361, 0.7367, 0.6267], ["Si", 0.8152, 0.5792, 0.8252], ["Al", 0.3084, 0.3893, 0.6703], ["Al", 0.7087, 0.4301, 0.4685], ["Si", 0.6066, 0.1665, 0.6703], ["Al", 0.6545, 0.3618, 0.7981], ["Si", 0.1236, 0.1055, 0.7718], ["N", 0.7062, 0.2032, 0.8978], ["N", 0.1911, 0.0236, 0.8069], ["Si", 0.8119, 0.3484, 0.7367], ["N", 0.2043, 0.0198, 0.4944], ["Si", 0.2699, 0.1011, 0.8364], ["N", 0.1561, 0.8349, 0.696], ["Si", 0.4231, 0.7649, 0.778], ["Si", 0.4512, 0.3259, 0.9318], ["Al", 0.2219, 0.5219, 0.5937], ["N", 0.3395, 0.5569, 0.8951], ["Al", 0.6307, 0.6016, 0.6073], ["Al", 0.5889, 0.9488, 0.9667], ["Si", 0.4613, 0.7713, 0.6349], ["N", 0.3996, 0.2296, 0.9009], ["N", 0.6993, 0.5313, 0.7982], ["N", 0.0929, 0.0381, 0.7309], ["Al", 0.141, 0.7433, 0.7401], ["N", 0.1393, 0.4908, 0.4953], ["N", 0.0326, 0.6405, 0.7285], ["Si", 0.2175, 0.8839, 0.5145], ["N", 0.2836, 0.2245, 0.6621], ["N", 0.8131, 0.3231, 0.7847], ["Si", 0.4813, 0.7705, 0.917], ["Si", 0.4055, 0.2567, 0.5429], ["Si", 0.0084, 0.8908, 0.5699], ["Si", 0.1936, 0.3556, 0.5022], ["Al", 0.0328, 0.3331, 0.5695], ["Si", 0.0177, 0.0139, 0.947], ["Si", 0.8432, 0.51, 0.6702], ["N", 0.9568, 0.1274, 0.4767], ["Al", 0.0042, 0.7352, 0.8148], ["N", 0.7405, 0.7014, 0.5914], ["Al", 0.2656, 0.6526, 0.9286], ["N", 0.9819, 0.4691, 0.92], ["N", 0.8613, 0.3873, 0.4463], ["N", 0.8587, 0.4882, 0.7201], ["Si", 0.1735, 0.3315, 0.7363], ["Si", 0.2538, 0.2647, 0.6156], ["N", 0.5502, 0.8861, 0.6421], ["Al", 0.1396, 0.5295, 0.725], ["Si", 0.648, 0.746, 0.741], ["Al", 0.8123, 0.7705, 0.8805], ["N", 0.8004, 0.1422, 0.8338], ["N", 0.5748, 0.262, 0.9556], ["N", 0.0954, 0.1039, 0.9749], ["Si", 0.8181, 0.9827, 0.9334], ["N", 0.605, 0.5286, 0.4469], ["N", 0.4384, 0.1663, 0.4982], ["Si", 0.3675, 0.2796, 0.4742], ["N", 0.6696, 0.8729, 0.7185], ["Al", 0.865, 0.1755, 0.8811], ["N", 0.2179, 0.7634, 0.4819], ["N", 0.6842, 0.0262, 0.5936], ["N", 0.2874, 0.4053, 0.6175], ["N", 0.1168, 0.6737, 0.909], ["N", 0.2893, 0.6175, 0.5528], ["N", 0.9235, 0.6151, 0.7957], ["N", 0.917, 0.9391, 0.7137], ["N", 0.7473, 0.9069, 0.9004], ["Si", 0.4609, 0.8998, 0.5634], ["Al", 0.1995, 0.1137, 0.6962], ["Al", 0.844, 0.7392, 0.5534], ["N", 0.3452, 0.781, 0.9303], ["Si", 0.8162, 0.8375, 0.7097], ["N", 0.328, 0.0215, 0.6985], ["Si", 0.6645, 0.9061, 0.6711], ["Si", 0.0359, 0.103, 0.6212], ["N", 0.3154, 0.1944, 0.5752], ["Al", 0.852, 0.0084, 0.4965], ["N", 0.8956, 0.1432, 0.6302], ["Si", 0.6617, 0.1565, 0.846], ["Si", 0.9895, 0.4181, 0.8704], ["N", 0.6635, 0.7486, 0.4744], ["Al", 0.9378, 0.0959, 0.7348], ["N", 0.2085, 0.2006, 0.745], ["Al", 0.2545, 0.8997, 0.9134], ["N", 0.8573, 0.9189, 0.4528], ["Si", 0.711, 0.9702, 0.549], ["N", 0.1772, 0.6656, 0.6227], ["N", 0.5122, 0.5774, 0.8382], ["N", 0.2468, 0.6329, 0.705], ["N", 0.7105, 0.2441, 0.6436], ["Si", 0.8422, 0.5283, 0.9128], ["N", 0.1306, 0.4431, 0.8558], ["N", 0.3044, 0.0252, 0.9394], ["N", 0.7149, 0.0489, 0.9633], ["Si", 0.6163, 0.9478, 0.8849], ["N", 0.378, 0.6232, 0.7757], ["N", 0.7062, 0.272, 0.4733], ["Si", 0.4366, 0.6453, 0.5534], ["Si", 0.7583, 0.0985, 0.6275], ["N", 0.5065, 0.1218, 0.6377], ["N", 0.4742, 0.9203, 0.466], ["N", 0.9552, 0.7757, 0.5961], ["Si", 0.0562, 0.9471, 0.696], ["N", 0.5788, 0.6292, 0.7212], ["Si", 0.4861, 0.5434, 0.8855], ["N", 0.5472, 0.6399, 0.9138], ["N", 0.6954, 0.5018, 0.653], ["Si", 0.3952, 0.0881, 0.9092], ["N", 0.5205, 0.5427, 0.5712], ["Al", 0.206, 0.3626, 0.8127], ["N", 0.5238, 0.4095, 0.8989], ["Si", 0.862, 0.2507, 0.6631], ["N", 0.5378, 0.0384, 0.9241], ["Si", 0.4319, 0.5151, 0.8012], ["N", 0.4176, 0.7694, 0.5851], ["Al", 0.244, 0.7518, 0.5819], ["N", 0.3351, 0.8055, 0.6565], ["N", 0.5935, 0.0285, 0.846], ["N", 0.1923, 0.5481, 0.962], ["N", 0.4454, 0.4459, 0.6948], ["N", 0.7001, 0.05, 0.6698], ["Si", 0.259, 0.4942, 0.8637], ["N", 0.8746, 0.2324, 0.7107], ["N", 0.7596, 0.4428, 0.9405], ["N", 0.5794, 0.802, 0.9548], ["N", 0.1726, 0.4037, 0.6957], ["N", 0.6744, 0.5052, 0.5144], ["Al", 0.6164, 0.1929, 0.5082], ["N", 0.2167, 0.2546, 0.4628], ["N", 0.7198, 0.0745, 0.5155], ["N", 0.3965, 0.7971, 0.7307], ["N", 0.875, 0.3839, 0.645], ["N", 0.7998, 0.7165, 0.7372], ["N", 0.0712, 0.4932, 0.5785], ["N", 0.0876, 0.8866, 0.9342], ["N", 0.9151, 0.3718, 0.5314], ["N", 0.3363, 0.3589, 0.5147], ["Si", 0.895, 0.2303, 0.8115], ["N", 0.9883, 0.156, 0.7823], ["N", 0.714, 0.4272, 0.5816], ["Si", 0.5506, 0.8218, 0.4949], ["Al", 0.6611, 0.3514, 0.9176], ["N", 0.9579, 0.7853, 0.8621], ["N", 0.9558, 0.2837, 0.8562], ["N", 0.8979, 0.612, 0.5308], ["N", 0.3531, 0.9155, 0.5323], ["N", 0.578, 0.2638, 0.8298], ["N", 0.9064, 0.619, 0.6463], ["Al", 0.5598, 0.5457, 0.6766], ["N", 0.3894, 0.3697, 0.973], ["Si", 0.635, 0.1448, 0.9361], ["N", 0.1512, 0.4277, 0.7697], ["Al", 0.0118, 0.5109, 0.5277], ["N", 0.7954, 0.6661, 0.9217], ["Al", 0.8076, 0.4903, 0.5441], ["N", 0.5213, 0.6486, 0.6419], ["Al", 0.8766, 0.2763, 0.4886], ["Al", 0.6399, 0.5165, 0.7502], ["Si", 0.6061, 0.6158, 0.486], ["N", 0.3614, 0.8561, 0.8092], ["N", 0.5751, 0.7532, 0.7853], ["Al", 0.1132, 0.1469, 0.4861], ["N", 0.6693, 0.3755, 0.7287], ["N", 0.7867, 0.8272, 0.6601], ["N", 0.4018, 0.3452, 0.4332], ["N", 0.9207, 0.0727, 0.9165], ["Al", 0.3961, 0.6301, 0.7233], ["N", 0.3423, 0.436, 0.8296], ["N", 0.1356, 0.8311, 0.5515], ["Si", 0.9049, 0.6125, 0.7465], ["N", 0.9016, 0.9313, 0.9722], ["N", 0.4903, 0.6861, 0.5085], ["Al", 0.2208, 0.6222, 0.5057], ["N", 0.6531, 0.6195, 0.9875], ["N", 0.7388, 0.6939, 0.8428], ["N", 0.0911, 0.0425, 0.6601], ["Si", 0.5239, 0.3517, 0.7246], ["Si", 0.3286, 0.8832, 0.6996], ["N", 0.8646, 0.5013, 0.8636]]}, "structure_after_r2scan": {"lattice_angstrom": [[11.814, 0.0, 0.0], [0.0, 11.814, 0.0], [0.0, 0.0, 34.986]], "sites_fractional": [["Ga", 0.9436, 0.0106, 0.4309], ["Ga", 0.2533, 0.283, 0.4117], ["Ga", 0.9568, 0.4601, 0.4201], ["Ga", 0.2285, 0.7719, 0.4306], ["Ga", 0.4947, 0.9547, 0.4181], ["Ga", 0.7472, 0.2678, 0.4203], ["Ga", 0.4849, 0.458, 0.4181], ["Ga", 0.7571, 0.7917, 0.439], ["As", 0.1118, 0.3845, 0.3764], ["Sb", 0.3711, 0.1119, 0.3813], ["As", 0.1092, 0.8887, 0.3866], ["Sb", 0.3632, 0.6287, 0.3874], ["As", 0.6202, 0.3683, 0.3736], ["Sb", 0.8634, 0.1313, 0.3769], ["As", 0.6342, 0.8631, 0.3791], ["Sb", 0.8641, 0.639, 0.3891], ["Ga", 0.0079, 0.2476, 0.3362], ["Ga", 0.2334, 0.9925, 0.3393], ["Ga", 0.0071, 0.7491, 0.3424], ["Ga", 0.2414, 0.5106, 0.3383], ["Ga", 0.5043, 0.2381, 0.3372], ["Ga", 0.7342, 0.9971, 0.3368], ["Ga", 0.5032, 0.7432, 0.3399], ["Ga", 0.7426, 0.5059, 0.3399], ["As", 0.125, 0.125, 0.2955], ["Sb", 0.375, 0.375, 0.2955], ["As", 0.125, 0.625, 0.2955], ["Sb", 0.375, 0.875, 0.2955], ["As", 0.625, 0.125, 0.2955], ["Sb", 0.875, 0.375, 0.2955], ["As", 0.625, 0.625, 0.2955], ["Sb", 0.875, 0.875, 0.2955], ["Ga", 0.0087, 0.0, 0.2533], ["Ga", 0.2413, 0.25, 0.2533], ["Ga", 0.0087, 0.5, 0.2533], ["Ga", 0.2413, 0.75, 0.2533], ["Ga", 0.5087, 0.0, 0.2533], ["Ga", 0.7413, 0.25, 0.2533], ["Ga", 0.5087, 0.5, 0.2533], ["Ga", 0.7413, 0.75, 0.2533], ["As", 0.125, 0.375, 0.211], ["Sb", 0.375, 0.125, 0.211], ["As", 0.125, 0.875, 0.211], ["Sb", 0.375, 0.625, 0.211], ["As", 0.625, 0.375, 0.211], ["Sb", 0.875, 0.125, 0.211], ["As", 0.625, 0.875, 0.211], ["Sb", 0.875, 0.625, 0.211], ["Ga", 0.0087, 0.25, 0.1688], ["Ga", 0.2413, 0.0, 0.1688], ["Ga", 0.0087, 0.75, 0.1688], ["Ga", 0.2413, 0.5, 0.1688], ["Ga", 0.5087, 0.25, 0.1688], ["Ga", 0.7413, 0.0, 0.1688], ["Ga", 0.5087, 0.75, 0.1688], ["Ga", 0.7413, 0.5, 0.1688], ["As", 0.125, 0.125, 0.1266], ["Sb", 0.375, 0.375, 0.1266], ["As", 0.125, 0.625, 0.1266], ["Sb", 0.375, 0.875, 0.1266], ["As", 0.625, 0.125, 0.1266], ["Sb", 0.875, 0.375, 0.1266], ["As", 0.625, 0.625, 0.1266], ["Sb", 0.875, 0.875, 0.1266], ["Ga", 0.0183, 0.9954, 0.0841], ["Ga", 0.2486, 0.2396, 0.085], ["Ga", 0.011, 0.5035, 0.0802], ["Ga", 0.2391, 0.7502, 0.0815], ["Ga", 0.5097, 0.0003, 0.0846], ["Ga", 0.7313, 0.2575, 0.0877], ["Ga", 0.5048, 0.5083, 0.0846], ["Ga", 0.7592, 0.7339, 0.0808], ["As", 0.1363, 0.3624, 0.0424], ["Sb", 0.3798, 0.1218, 0.0387], ["As", 0.1371, 0.8864, 0.0372], ["Sb", 0.3664, 0.6171, 0.0387], ["As", 0.6285, 0.3834, 0.0456], ["Sb", 0.8784, 0.1408, 0.05], ["As", 0.6337, 0.8785, 0.0443], ["Sb", 0.8944, 0.6214, 0.0277], ["Ga", 0.0372, 0.2134, 0.007], ["Ga", 0.2328, 0.0357, 0.9884], ["Ga", 0.0042, 0.8074, 0.9862], ["Ga", 0.2658, 0.4495, 0.9952], ["Ga", 0.4906, 0.288, 0.0058], ["Ga", 0.7857, 0.9895, 0.0112], ["Ga", 0.5392, 0.7171, 0.0081], ["Ga", 0.7318, 0.4845, 0.994], ["Si", 0.2008, 0.8623, 0.8196], ["Al", 0.4118, 0.2789, 0.8509], ["Si", 0.2035, 0.7085, 0.6678], ["Si", 0.5815, 0.4232, 0.5536], ["Si", 0.0666, 0.5479, 0.9352], ["N", 0.1722, 0.849, 0.8681], ["Si", 0.7204, 0.3738, 0.6279], ["N", 0.4924, 0.4114, 0.7731], ["N", 0.8431, 0.8926, 0.5427], ["N", 0.1025, 0.2455, 0.5288], ["Si", 0.0591, 0.7912, 0.8913], ["N", 0.5041, 0.8362, 0.8807], ["Si", 0.5252, 0.9941, 0.6132], ["N", 0.2679, 0.2244, 0.8298], ["N", 0.501, 0.2073, 0.7054], ["Al", 0.1516, 0.1295, 0.563], ["N", 0.532, 0.2879, 0.5455], ["Al", 0.3594, 0.0101, 0.4939], ["N", 0.0913, 0.2173, 0.6061], ["N", 0.115, 0.7779, 0.7919], ["Si", 0.6474, 0.6622, 0.9442], ["Al", 0.0083, 0.613, 0.6112], ["Si", 0.6049, 0.6439, 0.8209], ["N", 0.5744, 0.8778, 0.5385], ["Al", 0.4434, 0.923, 0.8419], ["N", 0.344, 0.0228, 0.8661], ["Al", 0.3873, 0.126, 0.6773], ["N", 0.0367, 0.0176, 0.58], ["Si", 0.8223, 0.7258, 0.6279], ["Si", 0.7978, 0.5679, 0.8264], ["Al", 0.293, 0.3779, 0.6715], ["Al", 0.6979, 0.4201, 0.4698], ["Si", 0.5892, 0.1554, 0.6709], ["Al", 0.6386, 0.3481, 0.7975], ["Si", 0.1064, 0.0926, 0.7733], ["N", 0.6927, 0.1941, 0.8987], ["N", 0.1757, 0.0114, 0.8082], ["Si", 0.7965, 0.3383, 0.7379], ["N", 0.1907, 0.0075, 0.4935], ["Si", 0.2575, 0.09, 0.8362], ["N", 0.1405, 0.8235, 0.6968], ["Si", 0.406, 0.7536, 0.7795], ["Si", 0.4394, 0.3166, 0.9331], ["Al", 0.2073, 0.5097, 0.5943], ["N", 0.3242, 0.5456, 0.8974], ["Al", 0.617, 0.589, 0.6084], ["Al", 0.5793, 0.9402, 0.9666], ["Si", 0.4454, 0.7603, 0.6353], ["N", 0.386, 0.2204, 0.9025], ["N", 0.6813, 0.5206, 0.7997], ["N", 0.075, 0.0228, 0.7329], ["Al", 0.128, 0.7314, 0.7413], ["N", 0.1234, 0.4803, 0.4958], ["N", 0.0179, 0.6281, 0.731], ["Si", 0.2035, 0.8733, 0.5149], ["N", 0.2665, 0.2128, 0.6633], ["N", 0.7974, 0.3116, 0.7859], ["Si", 0.4654, 0.7605, 0.9195], ["Si", 0.3912, 0.2456, 0.544], ["Si", 0.9927, 0.88, 0.5704], ["Si", 0.1792, 0.3451, 0.5031], ["Al", 0.0184, 0.3229, 0.5702], ["Si", 0.0051, 0.0068, 0.9485], ["Si", 0.8286, 0.499, 0.6715], ["N", 0.9446, 0.1183, 0.4783], ["Al", 0.9897, 0.7221, 0.8162], ["N", 0.7267, 0.6894, 0.5929], ["Al", 0.2503, 0.6422, 0.9306], ["N", 0.9661, 0.4596, 0.9213], ["N", 0.8522, 0.3781, 0.448], ["N", 0.844, 0.4765, 0.7213], ["Si", 0.1565, 0.3183, 0.7378], ["Si", 0.2388, 0.2535, 0.6166], ["N", 0.5335, 0.8754, 0.643], ["Al", 0.1242, 0.5166, 0.7268], ["Si", 0.6316, 0.7347, 0.7423], ["Al", 0.7974, 0.7603, 0.8815], ["N", 0.7853, 0.1307, 0.8348], ["N", 0.5633, 0.2535, 0.9568], ["N", 0.0842, 0.0952, 0.9766], ["Si", 0.8052, 0.9746, 0.9348], ["N", 0.5967, 0.5195, 0.448], ["N", 0.4248, 0.1566, 0.4991], ["Si", 0.3547, 0.2709, 0.4753], ["N", 0.6528, 0.8612, 0.7195], ["Al", 0.8502, 0.1654, 0.882], ["N", 0.2064, 0.7529, 0.4826], ["N", 0.669, 0.0144, 0.5948], ["N", 0.2724, 0.3938, 0.6188], ["N", 0.1003, 0.6648, 0.9117], ["N", 0.2745, 0.6054, 0.5533], ["N", 0.9065, 0.6039, 0.7972], ["N", 0.9003, 0.9284, 0.7143], ["N", 0.7326, 0.8973, 0.9026], ["Si", 0.4458, 0.8877, 0.5637], ["Al", 0.1832, 0.103, 0.6967], ["Al", 0.83, 0.7282, 0.5547], ["N", 0.3296, 0.7704, 0.9333], ["Si", 0.7992, 0.826, 0.7109], ["N", 0.3113, 0.0099, 0.699], ["Si", 0.6474, 0.8954, 0.6721], ["Si", 0.0196, 0.0934, 0.622], ["N", 0.2992, 0.1835, 0.5761], ["Al", 0.8398, 0.9999, 0.4979], ["N", 0.8794, 0.1319, 0.6315], ["Si", 0.6464, 0.1455, 0.8467], ["Si", 0.9732, 0.4081, 0.8717], ["N", 0.6511, 0.7388, 0.475], ["Al", 0.9202, 0.0854, 0.7357], ["N", 0.1907, 0.1864, 0.7459], ["Al", 0.2404, 0.8883, 0.9149], ["N", 0.847, 0.9108, 0.4543], ["Si", 0.6968, 0.9596, 0.5499], ["N", 0.1623, 0.6532, 0.6235], ["N", 0.4944, 0.5682, 0.84], ["N", 0.2297, 0.6215, 0.7067], ["N", 0.6941, 0.2332, 0.6449], ["Si", 0.8272, 0.5202, 0.9139], ["N", 0.1145, 0.4341, 0.8579], ["N", 0.2922, 0.0143, 0.9402], ["N", 0.7026, 0.0418, 0.965], ["Si", 0.6019, 0.9377, 0.8864], ["N", 0.361, 0.6122, 0.7773], ["N", 0.6958, 0.2622, 0.4743], ["Si", 0.4219, 0.6336, 0.554], ["Si", 0.7422, 0.0872, 0.6286], ["N", 0.4893, 0.1099, 0.6385], ["N", 0.461, 0.9097, 0.4666], ["N", 0.9413, 0.7648, 0.5976], ["Si", 0.0402, 0.9358, 0.6967], ["N", 0.5611, 0.6183, 0.7225], ["Si", 0.4709, 0.5338, 0.8873], ["N", 0.5311, 0.6297, 0.9163], ["N", 0.6802, 0.4909, 0.6544], ["Si", 0.3814, 0.0788, 0.9098], ["N", 0.5058, 0.5318, 0.5726], ["Al", 0.1882, 0.3518, 0.8152], ["N", 0.511, 0.4005, 0.9002], ["Si", 0.8452, 0.2391, 0.6644], ["N", 0.5256, 0.0299, 0.9249], ["Si", 0.4146, 0.5043, 0.8029], ["N", 0.4015, 0.7579, 0.5856], ["Al", 0.2282, 0.7385, 0.5823], ["N", 0.3202, 0.7918, 0.658], ["N", 0.5798, 0.0165, 0.8473], ["N", 0.1767, 0.5373, 0.9638], ["N", 0.429, 0.436, 0.6962], ["N", 0.6827, 0.0392, 0.6708], ["Si", 0.2435, 0.4841, 0.8658], ["N", 0.8584, 0.2214, 0.7121], ["N", 0.7449, 0.4347, 0.9419], ["N", 0.5639, 0.7931, 0.9571], ["N", 0.1579, 0.3915, 0.6975], ["N", 0.6602, 0.4944, 0.5159], ["Al", 0.6033, 0.1829, 0.5089], ["N", 0.2048, 0.2459, 0.4634], ["N", 0.7068, 0.0643, 0.5168], ["N", 0.3767, 0.7873, 0.7328], ["N", 0.8592, 0.3726, 0.6467], ["N", 0.784, 0.7056, 0.7385], ["N", 0.0566, 0.4822, 0.5796], ["N", 0.0744, 0.8786, 0.9356], ["N", 0.9012, 0.3611, 0.5331], ["N", 0.3214, 0.3482, 0.5162], ["Si", 0.8791, 0.2194, 0.8123], ["N", 0.9718, 0.1435, 0.7836], ["N", 0.6996, 0.4159, 0.5829], ["Si", 0.5378, 0.8112, 0.4955], ["Al", 0.6485, 0.3424, 0.9181], ["N", 0.9436, 0.7749, 0.8634], ["N", 0.94, 0.2737, 0.8571], ["N", 0.8829, 0.601, 0.5321], ["N", 0.3385, 0.9068, 0.5329], ["N", 0.5624, 0.2532, 0.8308], ["N", 0.8923, 0.6086, 0.6479], ["Al", 0.5442, 0.5356, 0.6777], ["N", 0.3798, 0.3618, 0.9746], ["Si", 0.6226, 0.1367, 0.9371], ["N", 0.1326, 0.4126, 0.7717], ["Al", 0.9971, 0.5005, 0.5287], ["N", 0.781, 0.6577, 0.9232], ["Al", 0.7936, 0.4786, 0.5453], ["N", 0.5069, 0.6379, 0.6428], ["Al", 0.8653, 0.2662, 0.4899], ["Al", 0.6176, 0.5058, 0.7525], ["Si", 0.5945, 0.6056, 0.487], ["N", 0.3463, 0.8443, 0.8113], ["N", 0.5584, 0.7414, 0.7866], ["Al", 0.1018, 0.1362, 0.4867], ["N", 0.652, 0.3635, 0.7322], ["N", 0.7705, 0.8163, 0.6614], ["N", 0.3899, 0.3413, 0.4351], ["N", 0.9073, 0.0651, 0.918], ["Al", 0.3799, 0.6176, 0.7246], ["N", 0.3257, 0.4252, 0.8315], ["N", 0.1209, 0.821, 0.5522], ["Si", 0.8879, 0.6009, 0.7479], ["N", 0.8896, 0.9232, 0.9737], ["N", 0.4783, 0.6752, 0.5095], ["Al", 0.2072, 0.6108, 0.5056], ["N", 0.6437, 0.6135, 0.9897], ["N", 0.7219, 0.6827, 0.8445], ["N", 0.074, 0.034, 0.6617], ["Si", 0.5065, 0.3406, 0.7259], ["Si", 0.3099, 0.871, 0.7004], ["N", 0.8484, 0.4913, 0.8649]]}, "definitions": "The barrier for holes is the channel's valence edge less the insulator's, and that for electrons is the insulator's conduction edge less the channel's. By our own rule, the glass's valence edge passes over one filled level for every 20 anions, which in oxides usually puts it 0.2 to 0.7 eV under the highest, and with nitrogen can put it further. Its conduction edge passes over up to as many empty levels that are spread over fewer than ten atoms.", "run_times": ["r²SCAN and HSE06 on the channel's crystal in our DFT code (8 atoms): 91 s on 16 vCPUs (AMD EPYC).", "melt, quench and vibrations of the glass with PET-MAD, 6 runs (132 atoms): 2,128 to 2,859 s each on 4 vCPUs (AMD EPYC).", "r²SCAN relaxation of the glass in our DFT code, 6 runs (132 atoms): 145 to 733 s each on 16 vCPUs (AMD EPYC, Intel Xeon).", "levels of the glass in our DFT code, once with HSE06 and twice with dielectric-dependent PBE0, 6 runs (132 atoms): 149 to 618 s each on 16 vCPUs (AMD EPYC, Intel Xeon).", "melt and quench of the insulator on the channel with PET-MAD, 10 runs (294 atoms): 868 to 2,334 s each on 16 vCPUs (AMD EPYC, Intel Xeon).", "r²SCAN relaxation of the stack in our DFT code, 10 runs (294 atoms): 242 to 517 s each on 16 vCPUs (Intel Xeon)."]}